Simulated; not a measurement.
{"material": "amorphous SiO₂/largely crystalline HfO₂ with an oxide layer of 75% P and 25% Pr", "family": "dipole layers between amorphous silica and largely crystalline hafnia", "design": {"dopant": "P", "codopant": "Pr", "share": 25}, "added_cations_1e14_per_cm2": {"P": 5.44, "Pr": 1.81}, "method": "Learned potentials made this structure. NEP89 quenched the two films, and PET-MAD relaxed them, and then, with every mass set to 25 u, melted the middle of the stack at 5000 K, held it at 3200 K for 4.5 ps, cooled it to 1400 K in 9 ps and then to 100 K, and relaxed it. r²SCAN in our DFT code at 500 eV (PAW, Γ point, dipole correction) then relaxed it for up to 12 steps, towards 0.12 eV/Å. Atoms tagged 0 stayed where the potentials put them, and those tagged 2 moved as one body. The undoped stacks' and crystalline oxides' values were calculated beforehand in our DFT code, with the same PAW files. A threshold shift is the vacuum step of a blank, which is the same stack with a layer of HfO₂, less this stack's. The learned potential is poor for open 4f shells, so it melted La in place of Pr, and only the DFT relaxation tells the two apart. There Pr is trivalent, with its 4f electrons held in the core, so their levels are left out of the gap. In trials with P alone, no chain of bonds joined the silica to the hafnia in 3 of 16 cells. The shift of such a cell is that of two separate faces with the oxide between them, and not of a bonded gate stack.", "check_against_measurements": "This method missed its check: for six elements, differences between mean shifts were 0.32 V off, where 0.25 was allowed and predicting no change gives 0.44. That supports a large change's direction, and not its size. The other quantities are unchecked. No measured shift was compared for P. No measured shift was compared for Pr.", "limits": "There is no silicon channel, gate metal or fixed charge, and the layer was put at the interface by hand. The potentials have no explicit long-range electrostatics. PET-MAD's energies favour large dipoles more than r²SCAN's do, so it probably exaggerates differences between layers. The slab's free faces can set its gap. The melt's height is fixed by an assumed volume for each oxide, which the added thickness mostly repeats.", "note": "This is one small glass. Its step scatters from glass to glass by 0.6 to 1.2 V, depending on the layer, so only the mean of many is a prediction. A state's shares are as our DFT code divides it among the atoms, and another division would give other shares.", "caution": "Some of these results are doubtful; see the notes after them.", "zero_of_the_shifts": "The blank only adds HfO₂ to HfO₂, which should shift nothing, yet its vacuum step lies 0.26 ± 0.05 V from that of the stack with no layer, for an unknown cause. So the zero of these shifts is unsure by about that much, and those from the blank were mostly more negative than the measured ones.", "threshold_shift_of_all_cells_V": {"mean": -0.481, "standard_error": 0.098, "cells": 127, "mean_from_the_stack_with_no_layer": -0.208}, "r2SCAN": {"vacuum_step_hafnia_less_silica_eV": -0.721, "slab_gap_eV": 4.292, "highest_filled_state_shares": {"O": 0.95, "Si": 0.0, "Hf": 0.02, "Pr": 0.0, "P": 0.03}, "lowest_empty_state_shares": {"O": 0.39, "Si": 0.0, "Hf": 0.61, "Pr": 0.0, "P": 0.0}, "threshold_shift_V": -0.838, "largest_force_left_eV_per_angstrom": 0.59, "dopants": {"P": {"effective_coordination_number": 3.89, "oxygen_bond_angstrom": 1.543, "share_of_its_oxygens_on_Si": 0.17, "share_of_its_oxygens_on_Hf": 0.58}, "Pr": {"effective_coordination_number": 4.38, "oxygen_bond_angstrom": 2.376, "share_of_its_oxygens_on_Si": 0.22, "share_of_its_oxygens_on_Hf": 0.33}}, "Si_O_Si_bridges": 45, "oxygens_on_one_Si": 6, "O_O_bonds": 0}, "structure_from_the_learned_potentials": {"cell_angstrom": [10.5, 10.5, 30.0], "elements": "O O Si O O O O Si Si O O Si O O O Si O O Si Si Si O O Si O O O Si O O Si Si O O O O O Si Si O O O Si Si O O Si O O Si O O O O O O O O O Si O Si Si O O O O Si Si O O Si O Hf O Hf O Hf Hf O O Hf Hf O O O O Hf O O O O O O O Hf O Hf O Hf O Hf O O Hf O O Hf O O O Hf O Hf O O O O O Hf O O O Hf O O O O Hf Hf O Hf Hf Hf O O O Hf O O O O O Hf O Pr P O P O P O O O O Pr P O O O P O O P O O O O O O", "tags": "01110100010100111001001000001100110001001010111011101010000110101111011111221112112122221122211211111212211122222222111112111212122112122221122211111111111111111111111111", "positions_angstrom": [[2.293, 9.936, 7.109], [7.756, 0.928, 10.074], [6.113, 7.992, 11.383], [2.788, 4.982, 10.914], [10.026, 10.475, 7.314], [9.565, 8.103, 11.163], [7.614, 9.796, 6.005], [3.198, 8.731, 6.515], [0.568, 2.601, 8.582], [5.254, 0.389, 10.512], [9.346, 1.275, 5.217], [5.017, 10.478, 12.079], [1.461, 1.271, 8.59], [9.196, 4.045, 5.349], [9.204, 3.9, 14.216], [6.472, 5.802, 9.645], [7.357, 7.458, 12.342], [6.15, 9.936, 8.161], [1.002, 10.329, 8.009], [9.604, 4.024, 12.683], [3.392, 6.002, 7.391], [3.493, 7.612, 7.668], [9.317, 5.58, 12.212], [0.441, 7.893, 5.714], [5.853, 1.203, 6.199], [0.282, 7.858, 7.356], [1.754, 5.787, 7.457], [6.083, 5.442, 6.656], [7.981, 6.208, 10.087], [6.928, 8.987, 10.392], [0.398, 6.431, 8.166], [9.341, 2.633, 6.138], [6.182, 4.249, 9.842], [3.806, 2.771, 9.825], [2.081, 8.043, 5.443], [0.166, 2.857, 7.04], [4.703, 9.292, 6.033], [2.951, 4.104, 9.561], [6.062, 10.117, 6.545], [10.09, 9.16, 5.133], [0.724, 3.858, 12.364], [6.029, 2.026, 8.66], [2.146, 4.613, 12.368], [9.2, 10.286, 5.909], [0.831, 9.398, 9.401], [1.433, 3.819, 9.142], [4.42, 2.503, 12.865], [9.614, 5.577, 7.571], [9.75, 0.501, 11.628], [5.424, 2.826, 10.016], [9.809, 2.359, 9.532], [6.267, 6.156, 8.1], [1.888, 6.082, 13.086], [4.55, 5.86, 6.19], [3.844, 0.967, 12.6], [10.116, 6.56, 5.203], [7.469, 5.895, 5.883], [5.995, 3.833, 6.66], [8.076, 2.392, 7.118], [6.576, 10.402, 9.655], [4.941, 8.847, 12.122], [9.087, 5.544, 5.994], [9.053, 1.662, 10.779], [3.85, 4.76, 8.361], [3.272, 3.629, 13.049], [1.662, 8.149, 11.641], [5.497, 6.726, 10.587], [0.533, 8.212, 10.436], [6.465, 2.39, 7.142], [8.765, 2.946, 11.768], [0.578, 6.737, 9.713], [8.606, 6.786, 11.467], [0.852, 6.935, 16.229], [8.374, 0.82, 20.578], [4.71, 0.55, 22.857], [8.202, 1.811, 24.436], [2.798, 1.956, 21.023], [1.219, 6.121, 20.679], [1.182, 0.695, 20.702], [6.448, 2.962, 24.865], [5.17, 5.253, 18.939], [6.615, 3.427, 19.546], [9.948, 4.397, 23.334], [9.976, 2.004, 20.971], [4.71, 5.799, 22.852], [9.955, 0.521, 24.81], [1.199, 0.555, 22.853], [4.704, 7.059, 24.433], [7.508, 1.26, 14.987], [0.945, 6.923, 18.704], [9.958, 8.212, 24.863], [8.206, 8.527, 23.05], [4.707, 8.526, 23.045], [7.74, 7.89, 19.648], [9.972, 7.238, 20.758], [4.703, 1.812, 24.436], [6.596, 1.772, 20.846], [4.642, 6.039, 20.742], [6.499, 9.695, 21.02], [4.603, 1.028, 20.761], [10.142, 4.998, 17.389], [1.2, 1.812, 24.435], [2.555, 8.268, 14.044], [1.199, 3.279, 23.044], [1.201, 7.062, 24.43], [1.197, 9.685, 19.247], [3.576, 3.911, 17.619], [9.998, 3.462, 19.538], [6.459, 0.521, 24.808], [4.702, 3.273, 23.041], [2.952, 5.77, 24.795], [9.955, 9.649, 23.337], [8.198, 5.805, 22.853], [2.951, 4.392, 23.331], [8.2, 3.278, 23.046], [1.194, 5.802, 22.85], [6.418, 4.687, 21.197], [9.925, 4.714, 21.219], [2.948, 7.207, 20.493], [1.803, 8.747, 15.914], [3.101, 4.711, 21.108], [2.952, 8.209, 24.861], [4.705, 2.738, 19.658], [3.169, 8.961, 19.252], [1.14, 2.114, 19.11], [6.453, 5.77, 24.809], [8.659, 10.232, 18.982], [6.452, 8.211, 24.867], [2.763, 3.292, 19.42], [6.458, 9.645, 23.339], [8.21, 0.554, 22.855], [9.858, 8.732, 19.253], [8.278, 6.08, 20.811], [6.451, 4.396, 23.336], [5.252, 0.008, 15.285], [9.95, 2.963, 24.863], [2.952, 0.52, 24.804], [8.204, 7.059, 24.437], [2.951, 2.961, 24.861], [3.019, 8.527, 17.35], [9.943, 9.913, 21.195], [1.204, 8.529, 23.039], [9.949, 5.771, 24.805], [2.955, 9.645, 23.336], [1.856, 0.357, 15.901], [8.509, 3.201, 16.172], [0.329, 0.588, 15.841], [10.362, 9.624, 16.218], [6.45, 8.308, 20.352], [4.308, 0.039, 19.12], [4.941, 4.624, 17.431], [2.937, 9.928, 21.223], [8.32, 2.365, 18.991], [6.394, 7.186, 21.434], [10.22, 1.689, 16.693], [9.038, 9.886, 13.373], [6.085, 0.951, 14.54], [9.36, 7.424, 17.7], [1.225, 4.592, 19.45], [6.164, 3.595, 17.477], [1.529, 7.608, 13.129], [5.354, 2.345, 14.21], [5.502, 2.75, 11.663], [0.055, 6.475, 17.459], [5.048, 5.576, 16.327], [5.166, 8.015, 19.575], [10.396, 0.818, 14.374], [6.361, 0.332, 13.014], [8.242, 4.82, 19.322], [0.148, 7.96, 13.626]]}, "structure_after_r2SCAN": {"cell_angstrom": [10.5, 10.5, 30.0], "elements": "O O Si O O O O Si Si O O Si O O O Si O O Si Si Si O O Si O O O Si O O Si Si O O O O O Si Si O O O Si Si O O Si O O Si O O O O O O O O O Si O Si Si O O O O Si Si O O Si O Hf O Hf O Hf Hf O O Hf Hf O O O O Hf O O O O O O O Hf O Hf O Hf O Hf O O Hf O O Hf O O O Hf O Hf O O O O O Hf O O O Hf O O O O Hf Hf O Hf Hf Hf O O O Hf O O O O O Hf O Pr P O P O P O O O O Pr P O O O P O O P O O O O O O", "tags": "01110100010100111001001000001100110001001010111011101010000110101111011111221112112122221122211211111212211122222222111112111212122112122221122211111111111111111111111111", "positions_angstrom": [[2.293, 9.936, 7.109], [7.783, 0.876, 10.088], [6.173, 7.956, 11.402], [2.895, 4.988, 10.895], [10.026, 10.475, 7.314], [9.61, 8.109, 11.154], [7.614, 9.796, 6.005], [3.198, 8.731, 6.515], [0.568, 2.601, 8.582], [5.268, 0.311, 10.509], [9.346, 1.275, 5.217], [5.1, 10.426, 12.091], [1.461, 1.271, 8.59], [9.196, 4.045, 5.349], [9.46, 3.812, 14.117], [6.514, 5.799, 9.646], [7.438, 7.44, 12.341], [6.15, 9.936, 8.161], [1.002, 10.329, 8.009], [9.738, 4.014, 12.578], [3.392, 6.002, 7.391], [3.493, 7.612, 7.668], [9.43, 5.582, 12.167], [0.441, 7.893, 5.714], [5.853, 1.203, 6.199], [0.282, 7.858, 7.356], [1.754, 5.787, 7.457], [6.083, 5.442, 6.656], [8.031, 6.201, 10.07], [6.955, 8.923, 10.356], [0.398, 6.431, 8.166], [9.341, 2.633, 6.138], [6.225, 4.245, 9.817], [3.834, 2.758, 9.816], [2.081, 8.043, 5.443], [0.166, 2.857, 7.04], [4.703, 9.292, 6.033], [2.97, 4.083, 9.558], [6.062, 10.117, 6.545], [10.09, 9.16, 5.133], [0.849, 3.815, 12.213], [6.029, 2.026, 8.66], [2.264, 4.579, 12.343], [9.2, 10.286, 5.909], [0.853, 9.388, 9.39], [1.442, 3.807, 9.159], [4.564, 2.468, 12.883], [9.614, 5.577, 7.571], [9.824, 0.559, 11.679], [5.45, 2.837, 9.996], [9.795, 2.309, 9.487], [6.267, 6.156, 8.1], [1.946, 6.043, 13.041], [4.55, 5.86, 6.19], [3.971, 0.931, 12.669], [10.116, 6.56, 5.203], [7.469, 5.895, 5.883], [5.995, 3.833, 6.66], [8.076, 2.392, 7.118], [6.597, 10.355, 9.667], [5.011, 8.799, 12.161], [9.087, 5.544, 5.994], [9.07, 1.648, 10.779], [3.85, 4.76, 8.361], [3.405, 3.603, 13.038], [1.717, 8.126, 11.606], [5.546, 6.687, 10.617], [0.575, 8.201, 10.428], [6.465, 2.39, 7.142], [8.813, 2.995, 11.681], [0.603, 6.723, 9.707], [8.672, 6.775, 11.45], [1.832, 6.513, 15.923], [9.316, -0.528, 20.436], [5.733, -0.854, 22.595], [9.225, 0.408, 24.174], [3.82, 0.651, 20.81], [2.172, 4.709, 20.295], [2.233, -0.664, 20.486], [7.471, 1.559, 24.602], [6.238, 3.949, 18.822], [7.567, 2.034, 19.342], [10.971, 2.994, 23.071], [11.038, 0.586, 20.694], [5.732, 4.396, 22.589], [10.978, -0.882, 24.548], [2.221, -0.848, 22.59], [5.727, 5.656, 24.171], [7.897, 1.212, 14.666], [1.992, 5.732, 18.319], [10.98, 6.809, 24.6], [9.228, 7.124, 22.787], [5.73, 7.123, 22.782], [8.735, 6.458, 19.381], [10.972, 5.828, 20.435], [5.726, 0.408, 24.174], [7.512, 0.42, 20.732], [5.592, 4.776, 20.537], [7.546, 8.273, 20.798], [5.584, -0.322, 20.54], [11.276, 4.227, 16.562], [2.222, 0.409, 24.172], [2.736, 8.222, 13.903], [2.222, 1.876, 22.781], [2.224, 5.659, 24.167], [2.212, 8.37, 19.02], [4.592, 2.826, 17.395], [11.036, 1.902, 19.162], [7.481, -0.882, 24.545], [5.724, 1.87, 22.779], [3.974, 4.366, 24.533], [10.978, 8.246, 23.074], [9.22, 4.402, 22.59], [3.973, 2.989, 23.068], [9.222, 1.875, 22.783], [2.216, 4.399, 22.587], [7.548, 3.284, 20.935], [10.922, 3.293, 20.894], [3.902, 5.846, 20.198], [2.566, 8.436, 15.932], [4.067, 3.364, 20.79], [3.975, 6.806, 24.599], [5.699, 1.325, 19.297], [4.197, 7.643, 18.978], [2.268, 0.688, 18.872], [7.475, 4.366, 24.547], [9.522, 8.861, 18.867], [7.475, 6.808, 24.604], [3.791, 1.977, 19.149], [7.48, 8.242, 23.076], [9.233, -0.849, 22.592], [10.832, 7.466, 19.085], [9.299, 4.59, 20.477], [7.473, 2.993, 23.073], [5.699, 0.019, 15.33], [10.972, 1.56, 24.6], [3.975, -0.883, 24.541], [9.226, 5.656, 24.175], [3.974, 1.558, 24.599], [3.989, 7.831, 17.011], [10.971, 8.533, 20.97], [2.227, 7.126, 22.777], [10.971, 4.368, 24.543], [3.978, 8.242, 23.074], [2.453, 0.074, 15.836], [9.309, 2.915, 16.09], [0.95, 0.176, 16.132], [11.199, 9.229, 16.657], [7.478, 6.898, 20.113], [5.416, -1.354, 18.924], [5.979, 3.482, 17.279], [3.97, 8.567, 20.954], [9.209, 0.962, 18.977], [7.414, 5.782, 21.194], [11.001, 1.353, 17.048], [9.183, 9.915, 13.424], [6.406, 0.938, 14.444], [10.35, 6.422, 17.388], [2.147, 3.231, 19.001], [7.146, 2.395, 17.252], [1.617, 7.575, 13.098], [5.607, 2.298, 14.151], [5.579, 2.699, 11.62], [1.122, 5.632, 16.991], [6.228, 4.526, 16.281], [6.159, 6.65, 19.371], [10.622, 0.439, 14.86], [6.507, 0.256, 12.931], [9.317, 3.448, 18.828], [0.258, 7.941, 13.63]]}, "notes_on_the_results": {"known_limit": "Where our DFT code holds a lanthanide's 4f shell in the core, it uses pslibrary's PAW files with an added f projector. That projector was set by agreement with VASP, so a repeat in VASP isn't wholly independent. "}, "run_times": ["melt and quench of 2 cells with the learned potential PET-MAD, 64 runs (170 atoms): 2,153 to 7,219 s each on 4 vCPUs (AMD EPYC, Intel Xeon).", "r²SCAN relaxation in our DFT code, 128 runs (170 atoms): 154 to 1,458 s each on 16 vCPUs (AMD EPYC, Intel Xeon).", "HSE06 single point in our DFT code, 4 runs (170 atoms): 589 to 889 s each on 16 vCPUs (AMD EPYC, Intel Xeon)."]}